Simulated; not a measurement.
{"formula": "RbMnF3", "space_group": "Pm-3m", "property": "relaxed structure and ground state", "method": {"name": "r²SCAN+rVV10", "program": "dft", "in_general": "The crystal is relaxed with density functional theory in a plane-wave PAW code, using r²SCAN+rVV10, with spin. That is r²SCAN, a meta-GGA functional, with the nonlocal rVV10 term for dispersion forces. DFT starts from a learned potential's guess (PET-MAD or PET-OMat) where that lies near the starting structure, and from the starting structure too where the guess goes far. A few collinear magnetic orders are tried wherever a moment survives, and the relaxation keeps the starting symmetry unless such an order lowers it. All this is at 0 K, for perfectly ordered crystals, without zero-point energy, spin–orbit coupling or a Hubbard U."}, "values": {"volume_Å3_per_atom": 14.95, "density_g_per_cm3": 4.39, "formation_energy_eV_per_atom": -3.044, "cohesive_energy_eV_per_atom": 4.43, "band_gap_eV": 3.63, "least_direct_gap_eV": 3.74, "magnetic_order": "antiferromagnetic", "net_spin_moment_μB_per_formula_unit": 0.0, "largest_atomic_spin_moment_μB": 4.2}, "structure": {"cell": {"a": 4.212}, "sites": [["Rb", "1a", 0, 0, 0], ["Mn", "1b", 0.5, 0.5, 0.5], ["F", "3c", 0, 0.5, 0.5]], "relaxed_in": "r²SCAN+rVV10", "starting_structure": "a calculated one from the Materials Project", "before_relaxation": {"space_group": "Pm-3m", "cell": {"a": 4.232}, "sites": [["Rb", "1a", 0, 0, 0], ["Mn", "1b", 0.5, 0.5, 0.5], ["F", "3c", 0, 0.5, 0.5]]}}, "notes_on_the_results": {"notes": ["Relaxed RbMnF₃: space group Pm-3m, 5 atoms in the primitive cell, 14.95 Å³ per atom, 4.39 g/cm³", "Neighbours: Rb has 12 F at 2.98 Å [RbF₁₂ cuboctahedron]. Mn has 6 F at 2.11 Å [MnF₆ octahedron]. F has 2 Mn at 2.11 Å (180° apart) and 4 Rb at 2.98 Å. The shortest Rb–Mn distance is 3.65 Å.", "Formation energy: −3.044 eV per atom, from bcc Rb (space group Im-3m), antiferromagnetic δ-Mn (space group Im-3m, lower in r²SCAN+rVV10 than its usual form) and F₂ molecules.", "Magnetism: antiferromagnetic, with no net moment. Spins are opposed in all of the Mn–Mn pairs at 4.21 Å and in none at 5.96 Å. The spins form alternating (111) layers, 2.4 Å apart. The pairs that F bridges at over 140° are Mn–F–Mn at 4.21 Å (180°), all opposed. The moments within atomic spheres, whose radii are about 0.4 of each atom's shortest bond and so grow with it, are Mn ±4.20 μB.", "This is the lowest state found from four collinear starts. On the structure relaxed from parallel spins, rougher runs with fewer k-points give the states these energies in meV per Mn, by the share of Mn–Mn pairs that are opposed: this order (all at 4.21 Å), −50; 2/3 at 4.21 Å, −34; 1/3 at 4.21 Å, −17.7; parallel, 0. With the full k-points, and relaxed only where that promised a gain, this state lies 49 meV per Mn below parallel spins. This order promised next to none, so its structure is the one to which the parallel start relaxed.", "Band gap (r²SCAN+rVV10): 3.63 eV, indirect. The least direct gap is 3.74 eV. That is in the zone of the magnetic cell, which is twice as large as the crystal's primitive cell and folds its bands."]}, "run_times": {"this_calculation": ["r²SCAN+rVV10 single point, 9 runs (spin-polarised): from 4 s (5 atoms, 5×5×5 k-mesh, light settings) to 20 s (10 atoms, 7×7×7 k-mesh) on 4 vCPUs, summing to 84 s.", "r²SCAN+rVV10 relaxation (5 atoms, 108 k-points, spin-polarised, 5 steps): 15 s on 4 vCPUs (AMD EPYC).", "r²SCAN+rVV10 single point with band energies (10 atoms, 7×7×7 k-mesh, bands at 33 k-points, spin-polarised): 5 s on 16 vCPUs (AMD EPYC).", "r²SCAN+rVV10 single point with band energies (10 atoms, 7×7×7 k-mesh, bands at 12 k-points, spin-polarised): 11 s on 4 vCPUs (AMD EPYC).", "Together these used 8.7 vCPU-minutes."]}}